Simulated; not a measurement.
{"formula": "Co3(PO4)2", "space_group": "P2_1/c", "property": "a calculation that gave no result", "of": {"calculation": "magnetocrystalline anisotropy", "settings": {"functional": "r2SCAN", "self-consistent": false}}, "method": {"name": "magnetocrystalline anisotropy, for the crystal as relaxed in r²SCAN+U (U = 2.3 eV on Co)", "program": "dft"}, "notes": ["The remaining notes are on the crystal's structure and ground state.", "In our tests on oxides, the gap in r²SCAN with a U missed measured ones by 0.5 eV on average, and was about as often too wide as too narrow.", "r²SCAN+U can choose the wrong magnetic order, or give one to a crystal that really has none."], "structure": {"cell": {"a": 5.071, "b": 8.379, "c": 8.824, "beta": 120.94}, "sites": [["Co", "2a", 0, 0, 0], ["Co", "4e", 0.0224, 0.1393, 0.6153], ["P", "4e", 0.3393, 0.695, 0.3021], ["O", "4e", 0.1903, 0.6371, 0.7432], ["O", "4e", 0.1893, 0.58, 0.1427], ["O", "4e", 0.2697, 0.6428, 0.4444], ["O", "4e", 0.3132, 0.197, 0.125]], "relaxed_in": "r²SCAN+U (U = 2.3 eV on Co)", "starting_structure": "a measured one from the Crystallography Open Database"}, "ground_state": {"method": "r²SCAN+U", "program": "dft", "energy_above_hull_meV_per_atom": 0, "magnetic_order": "antiferromagnetic"}, "notes_on_the_results": {"notes": ["The anisotropy is not settled, since the spins' response to spin–orbit coupling comes out unstable. An unstable response may be the method's fault, or the calculated collinear order may be no minimum."]}, "run_times": {"this_calculation": ["r²SCAN single point with force-theorem magnetic anisotropy, stopped by an error, 3 runs (52 atoms, 20 k-points, spin-polarised): 2.1 to 4.9 min each on 16 vCPUs (AMD EPYC), summing to 11 min."]}}